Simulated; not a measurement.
{"formula": "Nb2Cu3Zn", "space_group": "P6_3/mmc", "property": "electric field gradients and quadrupole couplings", "method": {"name": "r²SCAN", "program": "dft", "known_error": "In our tests on 74 crystals, none a known magnet or with a U, 83 quadrupole couplings lay typically 10% from the measured ones, but small ones can be far off, and in four salts with nearly degenerate d orbitals Fe's Mössbauer splittings were mostly 1.6 to 3 times too large."}, "notes": ["The gradients are for atoms at rest. Vzz is the tensor's principal value of largest size. A coupling is the size of eQVzz/h, for the isotope's tabulated quadrupole moment Q (Stone, IAEA, INDC(NDS)-0833, 2021).", "The gradients are those of the magnetic state, whose order, uneven filling of the orbitals or slight distortion can give a site a gradient or an asymmetry that the structure's symmetry forbids. Where it makes a site's atoms differ, the largest is given. An NQR line leaves out the hyperfine field of that order, which would split it.", "The remaining notes are on the crystal's structure and ground state.", "r²SCAN can give a metal moments that are too large, or that the real one lacks, and can choose the wrong order."], "caution": "Some of these results are doubtful; see the notes after them.", "structure": {"cell": {"a": 4.946, "c": 7.881}, "sites": [["Nb", "4f", "1/3", "2/3", 0.0624], ["Cu", "6h", 0.8294, 0.6588, 0.25], ["Zn", "2a", 0, 0, 0]], "relaxed_in": "r²SCAN", "starting_structure": "a calculated one from the Alexandria database"}, "values": {"sites": {"Nb": {"Vzz_1e21_V_per_m2": 1.33, "asymmetry": 0.0, "isotope": "93Nb", "quadrupole_coupling_size_MHz": 10.3, "highest_NQR_line_MHz": 1.72}, "Cu": {"Vzz_1e21_V_per_m2": 1.44, "asymmetry": 0.81, "Vzz_axis": "along c", "isotope": "63Cu", "quadrupole_coupling_size_MHz": 7.67, "highest_NQR_line_MHz": 4.23}, "Zn": {"Vzz_1e21_V_per_m2": 1.11, "asymmetry": 0.0, "isotope": "67Zn", "quadrupole_coupling_size_MHz": 3.26, "highest_NQR_line_MHz": 0.979}}}, "ground_state": {"method": "r²SCAN", "program": "dft", "energy_above_hull_meV_per_atom": 65, "magnetic_order": "ferromagnetic"}, "notes_on_the_results": {"notes": ["By Löwdin's projections, Cu's d orbitals hold 9.69 electrons, and dxy + dx²−y² − (dxz + dyz)/2 − dz² is +0.03, with z along the axis of Vzz. These counts move charge from anions to cations, so they compare only between sites with like neighbours, and to about 0.03 electron. A positive imbalance makes Vzz more positive, but uneven p orbitals, which aren't counted, often outweigh it.", "At Nb and Zn, a coarser mesh of k-points may change the gradient by up to a quarter, or by 0.04 × 10²¹ V/m² where it is small.", "Where the asymmetry is near 1, Vzz's sign and axis say little."]}, "run_times": {"this_property": ["r²SCAN single point with electric field gradients, 2 runs (12 atoms, spin-polarised): 29 s (700 k-points) and 62 s (1,352 k-points) on 16 vCPUs (Intel Xeon).", "r²SCAN single point (12 atoms, 700 k-points, spin-polarised): 35 s on 16 vCPUs (Intel Xeon).", "Together these used 34 vCPU-minutes."]}}